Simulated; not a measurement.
{"formula": "Y3Al5O12", "space_group": "Ia-3d", "property": "relaxed structure and ground state", "method": {"name": "r²SCAN0", "program": "dft", "in_general": "The crystal is relaxed with density functional theory in a plane-wave PAW code, using r²SCAN0, a hybrid of r²SCAN with a quarter of exact exchange, with spin. DFT starts from a learned potential's guess (PET-MAD or PET-OMat) where that lies near the starting structure, and from the starting structure too where the guess goes far. A few collinear magnetic orders are tried wherever a moment survives, and the relaxation keeps the starting symmetry unless such an order lowers it. All this is at 0 K, for perfectly ordered crystals, without zero-point energy, spin–orbit coupling, a Hubbard U or long-range dispersion forces. Here r²SCAN relaxes each crystal first and searches its magnetic orders. r²SCAN0 then relaxes it again on a coarser k-mesh, and its energy is corrected to the usual mesh by the change that r²SCAN shows between the two. In HSE06, where we tested it, that leaves an error of about 2 meV per atom in an insulator, and up to 20 in a metal. Where both functionals give a crystal no moments and a gap of over 0.15 eV, and r²SCAN shows that the coarser mesh displaces its structure, that is corrected in the same way."}, "structure": {"cell": {"a": 11.945}, "sites": [["Y", "24c", 0.125, 0, 0.25], ["Al", "16a", 0, 0, 0], ["Al", "24d", 0.375, 0, 0.25], ["O", "96h", 0.0307, 0.0503, 0.649]], "relaxed_in": "r²SCAN0", "starting_structure": "a measured one from the Crystallography Open Database", "before_relaxation": {"space_group": "Ia-3d", "cell": {"a": 12}, "sites": [["Y", "24c", 0.125, 0, 0.25], ["Al", "16a", 0, 0, 0], ["Al", "24d", 0.375, 0, 0.25], ["O", "96h", 0.0303, 0.0506, 0.6488]]}}, "values": {"volume_Å3_per_atom": 10.65, "density_g_per_cm3": 4.63, "formation_energy_eV_per_atom": -3.649, "band_gap_eV": 7.39, "least_direct_gap_eV": 7.39, "magnetic_order": "none"}, "measured": ["Measured at an unlisted temperature: a = 12.000 Å (Dobrzycki et al., Inorganic Chemistry, 2004; COD 4312143). The relaxed volume is 1.4% smaller. In the measured cell, the relaxed fractional coordinates put every atom within 0.01 Å of its measured place."], "notes_on_the_results": {"notes": ["Relaxed Y₃Al₅O₁₂: space group Ia-3d, 80 atoms in the primitive cell, 10.65 Å³ per atom, 4.63 g/cm³", "Neighbours: Y has 8 O (4 at 2.30 and 4 at 2.43 Å). Al1 has 6 O at 1.91 Å [AlO₆ octahedron, angles 87 to 93°]. Al2 has 4 O at 1.76 Å [AlO₄ tetrahedron, angles 100 to 114°]. O has 2 Al at 1.76 and 1.91 Å (131° apart) and 2 Y at 2.30 and 2.43 Å. The shortest Y–Al distance is 2.99 Å, Al–Al 3.34 Å and Y–Y 3.66 Å.", "Formation energy: −3.649 eV per atom, from hcp Y (space group P6_3/mmc, antiferromagnetic in the lowest state that our search found in r²SCAN0, unlike the real metal), fcc Al (space group Fm-3m) and O₂ molecules.", "Magnetism: no moments.", "r²SCAN had relaxed the crystal to 10.83 Å³ per atom.", "Band gap (r²SCAN0): 7.39 eV, direct, at Γ. On this structure r²SCAN's gap is 5.12 eV, and direct."]}, "run_times": {"this_calculation": ["The learned potential PET-MAD, first guess at the structure, which DFT may not use (80 atoms): 15 s on 4 vCPUs (AMD EPYC).", "r²SCAN single point, 3 runs (80 atoms): from 12 s (3×3×3 k-mesh, spin-polarised) to 15 s (4×4×4 k-mesh) on 16 vCPUs, summing to 41 s.", "r²SCAN single point (80 atoms, 2×2×2 k-mesh): 20 s on 4 vCPUs (Intel Xeon).", "r²SCAN relaxation (80 atoms, 3×3×3 k-mesh, 5 steps): 9 s on 16 vCPUs (AMD EPYC).", "r²SCAN0 relaxation (80 atoms, 2×2×2 k-mesh, 5 steps): 59 s on 32 vCPUs (AMD EPYC).", "r²SCAN single point with band energies, 3 runs (80 atoms, 3×3×3 k-mesh): from 12 s (bands at 8 k-points) to 19 s (bands at 2 k-points) on 16 vCPUs, summing to 49 s.", "r²SCAN0 single point (80 atoms, 2×2×2 k-mesh): 39 s on 16 vCPUs (Intel Xeon).", "Together these used 71 vCPU-minutes."]}}